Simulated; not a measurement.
{"formula": "Na2Mg5(PO4)4", "space_group": "P-1", "property": "refractive index and optical absorption", "method": {"name": "r²SCAN by independent particles, moved to HSE06's gap, without excitons, local fields, phonons or spin–orbit coupling", "program": "dft", "known_error": "In our tests on 54 crystals with direct gaps over 1.2 eV, it missed the refractive index measured below the gap by 3% on average, while Abbe numbers were about a quarter too high, and absorption near the edge was often only half the measured."}, "notes": ["The onsets share the error of HSE06's gap. In our tests on 19 crystals other than halides to which it gave over 6 eV, HSE06 missed the measured gap, mostly an edge of absorption, by 0.65 eV on average, and was usually too narrow.", "The remaining notes are on the crystal's structure and ground state.", "The gap in r²SCAN is typically 20 to 30% too narrow, by our tests."], "values": {"refractive_index_at_long_wavelengths": 1.57, "electronic_permittivity": 2.47, "refractive_index_at_589_nm": 1.58, "birefringence_at_long_wavelengths": 0.007, "birefringence_at_589_nm": 0.007, "abbe_number": 86, "onset_of_direct_absorption_at_1_per_μm_eV": 8.05, "onset_above_band_gap_eV": 1.03, "onset_of_direct_absorption_at_10_per_μm_eV": 8.82, "direct_absorption_at_589_nm_per_μm": 0, "efficiency_of_an_ideal_solar_cell_0.5_μm_thick_by_direct_absorption_percent": 0.0}, "structure": {"cell": {"a": 5.16, "b": 7.915, "c": 8.103, "alpha": 110.57, "beta": 90.43, "gamma": 101.9}, "sites": [["Na", "2i", 0.4355, 0.9646, 0.704], ["Mg", "1a", 0, 0, 0], ["Mg", "2i", 0.0931, 0.2547, 0.7802], ["Mg", "2i", 0.3631, 0.5924, 0.3277], ["P", "2i", 0.1321, 0.2116, 0.4302], ["P", "2i", 0.3817, 0.6982, 0.9708], ["O", "2i", 0.0679, 0.0289, 0.2667], ["O", "2i", 0.1138, 0.754, 0.4684], ["O", "2i", 0.2426, 0.6736, 0.134], ["O", "2i", 0.2587, 0.8303, 0.9145], ["O", "2i", 0.2661, 0.3693, 0.3768], ["O", "2i", 0.3181, 0.2171, 0.9683], ["O", "2i", 0.328, 0.1844, 0.5627], ["O", "2i", 0.3429, 0.5068, 0.8242]], "relaxed_in": "r²SCAN", "starting_structure": "a measured one from the Crystallography Open Database"}, "ground_state": {"method": "r²SCAN", "program": "dft", "energy_above_hull_meV_per_atom": 0, "magnetic_order": "none"}, "notes_on_the_results": {"notes": ["Every transition is moved up by 1.12 eV, which makes the least direct gap 7.03 eV, as in HSE06. That is also its band gap, to within 0.02 eV.", "The transition across r²SCAN's least direct gap, at Γ, is forbidden or nearly so: its Kane energy 2|p|²/m is under 0.01 eV. The first transition at that point whose mean Kane energy is 1 eV or more lies 1.27 eV higher.", "Direct absorption that is under 1 per μm, but can still matter in a thick piece, begins at the least direct gap of 7.03 eV.", "Some polarisation reaches 1 per μm at 7.86 eV, and at 8.29 eV all of them do, a spread of 0.44 eV. The first polarisation lies at 45° from c and the last at 10° from b, 78° apart.", "Up to 14 eV, the mean ε₂, smoothed, has a peak of 3.1 at 11.9 eV."]}, "run_times": {"this_property": ["HSE06 single point with band energies (27 atoms, 24 k-points, bands at 5 k-points): 32 s on 16 vCPUs (AMD EPYC).", "r²SCAN single point with independent-particle optics, 2 runs (27 atoms, 60 k-points): 16 s (1 k-point for the optics, 50 empty bands) and 3.7 min (75 empty bands) on 16 vCPUs (AMD EPYC).", "Together these used 72 vCPU-minutes."]}}